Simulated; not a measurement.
{"formula": "Rb2PaU2S6", "space_group": "C2/m", "property": "magnetic ground state among collinear orders", "method": {"name": "r²SCAN+rVV10", "program": "dft", "known_error": "On compounds of Ce, Yb and the actinides in our tests, it told rightly whether a magnet has a net moment or is an antiferromagnet in 29 of 41, and gave moments to 30 of 43 that have no magnetic order. Its competing phases and elements may have used any of our builds. Put on one zero, their energies agreed within 0.13 meV per atom in nine of ten, but about one magnetic run in fifty ended in another state."}, "notes": ["The moments are spins alone, and a site's is that within a sphere whose radius is about 0.4 of its atom's shortest bond.", "A label such as S1 counts that element's sites, in the structure's order.", "The values with spin–orbit coupling rest on a further run, with no atom moved and the spins started along c. All the others leave it out. A small change in an actinide's spin doesn't show that the coupling matters little.", "Few compounds of Pa have been made, so a missing competing phase is likelier than usual.", "A partly filled 5f shell has several states in r²SCAN, and a calculation can end in one that is up to 0.1 eV per atom above the lowest, with another gap and another ranking of the magnetic orders.", "The moments on protactinium and uranium are the spins alone, without the orbital moment, which opposes the spin and is usually as large or larger. The real moments on protactinium and uranium, and their order, may be quite different, or they may vanish.", "r²SCAN puts the filled 5f levels of protactinium and uranium too high and the empty ones too low, so the real gap may be much wider than r²SCAN's.", "The ground state's two gaps alone don't show whether spin–orbit coupling has inverted the bands.", "With spin–orbit coupling a gap in r²SCAN+rVV10 is usually too narrow, unless the bands are inverted, so it needn't be nearer the real one than the gap without."], "caution": "Some of these results are doubtful; see the notes after them.", "structure": {"cell": {"a": 7.061, "b": 12.183, "c": 8.147, "beta": 106.77}, "sites": [["Rb", "4g", 0, 0.1682, 0], ["Pa", "2c", 0, 0, 0.5], ["U", "4h", 0, 0.3346, 0.5], ["S", "4i", 0.2599, 0, 0.3059], ["S", "8j", 0.2271, 0.1644, 0.6929]], "relaxed_in": "r²SCAN+rVV10", "starting_structure": "a calculated one from the Alexandria database"}, "values": {"magnetic_order": "ferromagnetic", "kind_of_order_is_decided_in_this_method": false, "net_moment_μB_per_formula_unit": 7.0, "magnetisation_T": 0.24, "site_moments_μB": {"Pa": 1.01, "U": 2.48, "S1": -0.03, "S2": -0.03}, "with_spin_orbit": {"sizes_of_spin_moments_μB": {"Pa": 0.92, "U": 2.34}, "net_spin_moment_μB_per_formula_unit": 6.71}, "without_it_on_the_same_k_points": {"sizes_of_spin_moments_μB": {"Pa": 1.02, "U": 2.48}, "net_spin_moment_μB_per_formula_unit": 7.0}}, "ground_state": {"method": "r²SCAN+rVV10", "program": "dft", "energy_above_hull_meV_per_atom": 36}, "notes_on_the_results": {"notes": ["By their coarse meshes of k-points, the list's energies can be several meV off.", "The magnetic order is undecided, since the lowest states are too close to rank with confidence. One of them has opposed spins and no net moment, and the values are for another.", "This is the lowest state found from 14 collinear starts. The list's distances and energies, per Pa or U atom, are from rougher runs with fewer k-points, on the structure relaxed from parallel spins. With the full k-points, and relaxed only where that promised a gain, the best other state lies 0.1 meV per Pa or U atom higher. The gap depends on the order: in r²SCAN+rVV10 and on the same k-points, another state, with opposed spins and no net moment, has a gap that is 0.10 eV wider. The list leaves out further states, from +31 up."]}}